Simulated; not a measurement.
{"formula": "Zr3TiZn8", "space_group": "R3m", "property": "orbital make-up of the electronic states", "method": {"name": "r²SCAN, with Löwdin's projections of the states", "program": "our DFT code", "known_error": "In our tests on 61 crystals, our DFT code and VASP agreed within 0.05 eV on a centre and 1 point on a share nine times in ten, but another choice of orbitals often changes a share by 10 to 60% of itself, and typically moves a centre by 0.1 eV, or by 0.3 for an early metal's d and 0.7 for a metal's p."}, "notes": ["Our DFT code projects the states on free atoms' orbitals, made orthogonal by Löwdin's method, and our own script averages over energy, so counts and shares are approximate.", "A shell's centre is the mean energy of the middle 80% of its filled states, over all its element's atoms, and its marks are the means around their 10% and 90% points. Its count includes its share of the bonds, so a formally empty shell has one too.", "In our tests against measurement (in arXiv:1505.05245 and arXiv:2007.11150), r²SCAN put the d states of Zn and Cd 1.6 to 3.2 eV too high.", "Energies are from the Fermi level, and states are counted down to −17 eV. A shell may have gaps between its marks, so its centre is a mean and needn't be a level. Weight in a distant band can pull a mark far out, and the centre too.", "Densities of states are of both spins, and are converged to about 5%, except beside narrow peaks and in dips. Those at the Fermi level are averaged over about 0.1 eV, so beside a steep edge they take in its tail.", "The rest of the states lies in shells that aren't named, such as most elements' outer s, or in no orbital, as between the atoms. Most metals' empty p shells aren't projected on, so their neighbours' counts and shares take in part of that weight.", "The remaining notes are on the crystal's structure and ground state.", "r²SCAN can give a metal moments that are too large, or that the real one lacks, and can choose the wrong order."], "structure": {"cell": {"a": 5.154, "c": 25.272}, "sites": [["Zr", "3a", 0, 0, 0], ["Zr", "3a", 0, 0, 0.1264], ["Zr", "3a", 0, 0, 0.5036], ["Ti", "3a", 0, 0, 0.6267], ["Zn", "3a", 0, 0, 0.3142], ["Zn", "3a", 0, 0, 0.814], ["Zn", "9b", 0.167, 0.833, 0.3968], ["Zn", "9b", 0.1665, 0.8335, 0.8981]], "relaxed_in": "r²SCAN", "starting_structure": "a calculated one from the Materials Project"}, "values": {"filled_shells": {"Zr 4d": {"electrons_per_atom": 3.6, "centre_eV": -1.7, "lower_mark_eV": -5.4, "upper_mark_eV": -0.5}, "Ti 3d": {"electrons_per_atom": 3.1, "centre_eV": -1.21, "lower_mark_eV": -3.8, "upper_mark_eV": -0.4}, "Zn 3d": {"electrons_per_atom": 9.9, "centre_eV": -7.45, "lower_mark_eV": -8.0, "upper_mark_eV": -7.0}}, "states_at_the_fermi_level_per_eV_per_atom": 0.43, "mean_states_per_eV_per_atom_in_ranges_from_the_fermi_level": {"−1.5 to 0 eV": 0.67, "−0.3 to 0 eV": 0.38, "0 to 0.3 eV": 0.45, "0 to 1.5 eV": 0.48}, "shares_at_the_fermi_level_percent": {"Zr 4d": 47, "Ti 3d": 17, "Zn 3d": 2, "the rest": 34}, "states_at_the_fermi_level_per_eV_per_atom_of_its_element": {"Zr 4d": 0.8, "Ti 3d": 0.88, "Zn 3d": 0.013}}, "ground_state": {"method": "r²SCAN", "program": "our DFT code", "energy_above_hull_meV_per_atom": 2, "magnetic_order": "ferromagnetic"}, "notes_on_the_results": {"notes": ["Within 1.5 eV of the Fermi level the density of states, per eV and atom and averaged over about 0.1 eV, is highest (1.17) at −0.95 eV. It stays above half of that from −1.33 to −0.58 eV. Within 1.5 eV of the Fermi level it is lowest (0.28) at +1.00 eV."]}, "run_times": {"this_property": ["Our DFT code, r²SCAN single point with density of states (12 atoms, 8×8×8 k-mesh, 15×15×15 k-mesh for the density of states, spin-polarised): 2.5 min on 16 vCPUs (AMD EPYC)."]}}